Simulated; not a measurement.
{"formula": "La6YTe8", "space_group": "Fm-3m", "property": "optical response and colour of a metal", "method": {"name": "r²SCAN+rVV10", "program": "dft", "known_error": "In our tests on 21 metals, its reflectance near 633 nm missed the measured one by 4 percentage points in the median, but by 19 to 28 in copper, TiN and AuAl₂, and in an earlier test by 38 in VN."}, "notes": ["The spectrum is that of independent particles, without local fields or spin–orbit coupling. The free electrons' damping isn't calculated, but taken as 0.1 eV. The transitions between bands are smeared by 0.1 eV, and their lifetimes, which would smooth peaks and dips, are left out.", "A reflectance is a flat surface's at normal incidence, and the colour is that of its mirror reflection in daylight. They and ε are means over polarisations. The film is free-standing and has that mean ε, and the sunlight is AM1.5G. The sphere is far smaller than the wavelength, and a value for a range is a mean over photon energy. The dip is the lowest clear local minimum from 390 to 750 nm, and its place is only rough.", "r²SCAN+rVV10 misplaces the f levels of La, so the transitions from or to them are unreliable.", "The lowest plasmon is taken as the first energy at which ε₁ rises through zero with an ε₂ under 2, or under 5 if that zero is sharp. The strongest peak of energy loss can lie far higher. Over 8 eV ε₁ often grazes zero, so the plasmon can be many eV wide, and another zero could have counted. Its energy hasn't been tested against measurement."], "structure": {"cell": {"a": 12.85}, "sites": [["La", "24d", 0, 0.25, 0.25], ["Y", "4a", 0, 0, 0], ["Te", "8c", 0.25, 0.25, 0.25], ["Te", "24e", 0.2453, 0, 0]], "relaxed_in": "r²SCAN+rVV10", "starting_structure": "a calculated one from the Alexandria database"}, "values": {"unscreened_plasma_energy_of_free_electrons_eV": 3.37, "lowest_plasmon_eV": 10.5, "interband_onset_eV": null, "reflectance_percent": {"450 nm": 26, "550 nm": 13, "633 nm": 16, "650 nm": 16}, "permittivity_at_633_nm": {"ε1": 2.8, "ε2": 3.0}, "dip_in_reflectance": {"wavelength_nm": 560, "reflectance_percent": 13}, "interband_ε2": {"0.5 eV": 7.7, "0.75 eV": 5.9, "1 eV": 2.1, "1.25 eV": 1.6, "1.5 eV": 2.4, "2 eV": 2.7, "3 eV": 4.6, "5 eV": 10}, "colour_CIELAB": {"L*": 45, "a*": 9, "b*": -19, "C*": 21}, "sunlight_absorbed_by_an_opaque_piece_percent": 63, "daylight_through_a_10_nm_film_percent": 78, "absorption_of_a_small_sphere_in_water_um2_per_um3": {"400 to 700 nm": 9.4, "700 to 1350 nm": 23}, "mean_interband_ε2_from_800_to_2500_nm": 3.7}, "ground_state": {"method": "r²SCAN+rVV10", "program": "dft", "energy_above_hull_meV_per_atom": 5, "magnetic_order": "none"}, "notes_on_the_results": {"notes": ["The mean ε₁ first rises through zero at 1.44 eV, but with an ε₂ of 2.7 that is too damped to count as a plasmon. With such a loss a zero counts only if its width is under a fifth of its energy, and this one's width is 0.54 eV. The lowest zero that is sharp, or has little loss, is the plasmon at 10.50 eV.", "Up to 8 eV, the mean ε₂ of the transitions between bands has local peaks of 2.9 at 1.9 eV and 10 at 5.0 eV. It is already over 1 at 0.3 eV, the lowest energy that is looked at, so no onset is given. A clear window, in which it stays under 1 just above the plasmon, is looked for only where the plasmon lies under 5 eV.", "Between 0.5 and 5 eV, a small sphere of it in water absorbs with its most prominent peak at 1.22 eV, where its cross-section for each volume is 61 μm² per μm³ and ε is −3.5 + 2.2i. The sphere's plasmon needs ε₁ near −3.5 and a small ε₂."]}, "run_times": {"this_property": ["r²SCAN+rVV10 single point with independent-particle optics (15 atoms, 5×5×5 k-mesh, 320 bands, k·p interpolation between the k-points): 2.5 min on 4 vCPUs (AMD EPYC)."]}}